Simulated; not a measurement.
{"formula": "Er2MgSe4", "space_group": "Fd-3m", "property": "point defect", "of": {"defect": "interstitial H"}, "method": {"name": "DD-RSH-CAM supercell at one k-point, with the atoms held where r²SCAN+rVV10 left them after a search in PBEsol, and corrected for its size", "program": "VASP 6.6.1, with our DFT code for the band gap and the permittivities, and pydefect 0.10.1 for the correction", "known_error": "Hydrogen's levels were 0.13 eV from measured ones on average in eight semiconductors."}, "notes": ["Charges from +1 to −1 were calculated, in a supercell of 56 atoms whose images lie 11.5 Å apart. There, at one mean-value k-point, away from Γ, VASP relaxed ten defect structures with PBEsol, and then, with r²SCAN+rVV10, the best at each charge that the defect held. A relaxation stops, often at its first step in the second functional, once it is predicted to gain under 4 meV more in the first or 8 meV in the second, and that gain is counted. One that runs out of steps may have up to 50 meV left. The size correction (after Kumagai and Oba) uses a static permittivity of 12.3.", "Only its likeliest places were calculated, so a lower one may have been missed. Only the nearest neighbours are listed, so longer bonds may be left out.", "The remaining notes are on the crystal's structure and ground state.", "Er is calculated as trivalent, with its 4f electrons held in the core, so their moment and levels are left out. Its PAW file is pslibrary's, regenerated with an added f projector that was set by agreement with VASP.", "The gap in r²SCAN+rVV10 is typically 20 to 30% too narrow, by our tests."], "caution": "The crystal's structure or ground state is in some doubt; see the notes after the results.", "values": {"host_band_gap_eV": 2.63, "stable_charges": [1, -1], "transition_levels": [{"charges": "+1/-1", "above_valence_band_eV": 1.81, "below_conduction_band_eV": 0.82}]}, "structure": {"origin_choice": 2, "cell": {"a": 11.488}, "sites": [["Er", "16c", 0, 0, 0], ["Mg", "8b", 0.375, 0.375, 0.375], ["Se", "32e", 0.2452, 0.2452, 0.2452]], "relaxed_in": "r²SCAN+rVV10", "starting_structure": "a calculated one from the Materials Project"}, "ground_state": {"method": "r²SCAN+rVV10", "program": "our DFT code", "energy_above_hull_meV_per_atom": 4, "magnetic_order_without_4f_moments": "none"}, "notes_on_the_results": {"notes": ["VASP then ran DD-RSH-CAM on three of the defect's structures and on the perfect cell, with the atoms held. Those are the states that were stable in r²SCAN or might become so, and the hybrid hasn't tested any other charge. The valence-band top is the perfect cell's highest level, moved by r²SCAN's step from its k-point to the true top, and the gap of 2.6 eV is DD-RSH-CAM's by our DFT code. The 4f electrons of Er are held in the core, so any band edge, level or trapping that they would bring is left out. DD-RSH-CAM's share of exact exchange falls from 100% at short range to 18% at long range, which is the inverse of the crystal's electronic permittivity, and is half way between at 0.4 Å.", "As the Fermi level rises through the gap, the defect's charge goes from +1 to −1. (+1/−1) lies 1.81 eV above the valence-band top and 0.82 eV below the conduction-band bottom. It takes more than one electron at once (negative U), and there the charge 0 lies 0.78 eV higher by a hydrogen-like estimate.", "Counting from the valence-band top, the study from r²SCAN+rVV10's energies, in HSE06's gap of 2.2 eV, has (+1/−1) at 1.37 eV. That puts (+1/−1) 0.81 eV below HSE06's conduction-band bottom.", "At a charge of +1, it has 1 Se at 1.54 Å. At a charge of −1, it has 4 Er at 2.28 Å and 4 Se at 2.60 Å.", "The remaining notes are on the crystal's structure and ground state.", "Learned potentials relaxed some other structures of this formula and put them higher, and DFT didn't calculate them, so one may still be lower."]}, "run_times": {"this_property": ["Our DFT code, r²SCAN DFPT permittivity and Born charges with their ground state (14 atoms, 4×4×4 k-mesh, 6×6×6 k-mesh for the field's response in a reduced basis): 3.5 min on 16 vCPUs (AMD EPYC).", "Our DFT code, RPA@r²SCAN dielectric matrix at one q-point with its ground state (14 atoms, 1 k-point, 1,581 empty bands, 150 eV screening cutoff): 37 s on 16 vCPUs (Intel Xeon).", "Our DFT code, DD-RSH-CAM single point (14 atoms, 3×3×3 k-mesh): 47 s on 16 vCPUs (Intel Xeon).", "Our DFT code, r²SCAN single point, 2 runs (14 atoms): 7 s (3×3×3 k-mesh) and 19 s (5×5×5 k-mesh) on 4 vCPUs.", "Our DFT code, r²SCAN single point with band energies, 3 runs (14 atoms): from 10 s (3×3×3 k-mesh, bands at 2 k-points) to 14 s (3×3×3 k-mesh, bands at 22 k-points) on 4 vCPUs, summing to 36 s.", "Our DFT code, HSE06 single point (14 atoms, 3×3×3 k-mesh): 22 s on 16 vCPUs (AMD EPYC).", "Our DFT code, r²SCAN DFPT Γ-point phonons, permittivity and Born charges with their ground state (14 atoms, 4×4×4 k-mesh, 6×6×6 k-mesh for the field's response in a reduced basis): 4.2 min on 16 vCPUs (AMD EPYC).", "pydefect, finite-size charge corrections, 15 runs: 2 to 3 s each on 4 vCPUs, summing to 32 s.", "Its runs, timed or not, include those on the perfect crystal, and the semilocal search for the defect's structures."]}}